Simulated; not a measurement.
{"fragment": "CHCCH", "formula": "C3H2", "face": "Cu(111)", "about": "Part of a network of reactions for the thermal atomic layer deposition of Cu on itself. The slab was cut from the crystal at rev-vdW-DF2's lattice (a = 3.608 Å), and is 6.2 Å thick, with its lowest 50% of atoms held. In rev-vdW-DF2's tests of this slab with Cl, CO and an adatom, a finer k-mesh than the energies' moved an energy of adsorption by up to 0.02 eV (1.4%), a wider cell (where the site was the same) by 0.03 eV (2.2%), and more held layers by 0.04 eV (3.0%), where the percentages are of those energies' mean size.", "method": "Plane-wave PAW DFT. rev-vdW-DF2 made the structures and vibrations, from starts that learned potentials proposed, and r²SCAN+rVV10, optB88-vdW and RPBE are single points on those structures. optB88-vdW is close kin to rev-vdW-DF2, so their agreement shows little, and RPBE has no dispersion, so it binds large fragments too weakly. A star marks what is adsorbed. Each fragment is alone in its cell on a clean face, where a film that grows is crowded and rough. Energies are electronic, with no zero-point energy unless they say so. The slab is Cu64, with its lowest 32 atoms held, in a cell of 0.90 nm² by 22.5 Å, with a dipole correction. Its k-mesh is 2×2 shifted for structures and 4×4 shifted for energies, which are extrapolated from a Gaussian smearing of 0.2 eV. Each energy had a search for lower electronic states. rev-vdW-DF2's also tested for a magnet, and the other methods have spin only where it found one. Free molecules and solids were relaxed in rev-vdW-DF2 too, in cells and meshes of their own, and each method has one cutoff for them and the slab. Atoms count as bonded within 1.22 times the sum of their covalent radii plus 0.1 Å, and hollows of different stacking aren't told apart. Wavenumbers are with the slab held still, so by the reduced mass the stretch of a bond to one of its atoms is too low, by up to about half where that atom is much the lighter.", "search": "The learned potential PET-MAD relaxed 112 starts, which were made by docking it at random sites. It then tried 64 changes to the lowest. Another learned potential relaxed 144 more starts. DFT relaxed 4 of the proposed structures.", "known_errors": ["Against 9 binding energies of H, O and small molecules on Ru, Rh and Ir, derived from measurements, the mean absolute error was 0.33 eV (29% of the mean size) in rev-vdW-DF2, 0.49 (43%) in r²SCAN+rVV10, 0.33 (29%) in optB88-vdW and 0.29 (25%) in RPBE. In rev-vdW-DF2, all of them were too strong. RPBE's error is mostly that of NH₃ and two alkanes, which it binds too weakly or not at all. In rev-vdW-DF2, 7 differences between them of over 0.2 eV (0.61 on average) were 25% off, and 100% had the right sign. So rev-vdW-DF2 missed our pass mark (0.2 eV and 25%, with differences under 50% off and 85% right in sign). Trends between faces are barely tested. No measured case had a halogen, a precursor or a large ligand, or was on Mo or a compound.", "A random 75 early fragments were searched again, about three times as hard and from another seed. In rev-vdW-DF2 that found a state over 0.1 eV lower (3% of a mean formation energy) in 6 of them, by at most 0.8 eV. The larger ones among them had had about 50 to 65 starts on PET-MAD, where later ones have 112."], "formation_energy_eV": {"reaction": "3 CH4(g) → CHCCH* + 5 H2(g)", "rev-vdW-DF2": 5.22, "r²SCAN+rVV10": 5.35, "optB88-vdW": 5.24, "RPBE": 6.24, "range": "1.02 eV, 19% of their mean size (0.13 eV without RPBE)", "signs": "agree"}, "in_rev-vdW-DF2": {"bonded": "C to 2 Cu (×3)", "bonds_to_the_slab_Å": {"C1–Cu(s)": [1.99, 2.14], "C3–Cu(s)": [2.19, 2.2], "C4–Cu(s)": [2.0, 2.13]}, "own_bonds_Å": {"C1–H2": 1.09, "C1–C3": 1.34, "C3–C4": 1.34, "C4–H5": 1.09}, "bader_charge_e": -0.69, "bader_charges_e": {"C1": -0.22, "H2": 0.08, "C3": -0.42, "C4": -0.22, "H5": 0.08}, "work_function_eV": {"clean": 5.02, "with_it": 4.68}, "d_band_centre_of_the_bonded_atoms_when_clean_eV": -2.44, "largest_move_of_a_slab_atom_Å": 0.16, "wavenumbers_cm-1": "116 227 231 312 369 461 477 601 700 941 963 1049 1659 3042 3044", "poses_and_their_eV_above_it_on_the_structures_mesh": [["C to 2 Cu (×3)", 0.0], ["C to 2 Cu (×3)", 0.04], ["C to 2 Cu (×3)", 0.1]], "structure_Å": "C1 0.00 0.00 1.65; H2 0.62 -0.50 2.40; C3 -1.34 -0.01 1.71; C4 -2.68 -0.02 1.67; H5 -3.29 0.48 2.42; Cu(s) -0.66 -1.19 0.00; Cu(s) 0.62 1.14 0.14; Cu(s) -2.07 1.17 0.01; Cu(s) -3.32 -1.14 0.15"}, "run_times": ["a search for a fragment's poses with the learned potential PET-MAD (69 atoms): 361 s on 16 vCPUs (AMD EPYC).", "relaxations with a learned potential, and not DFT (69 atoms): 15 s on one shared H100.", "rev-vdW-DF2 relaxation of a slab, 5 runs (64 to 69 atoms): 33 to 484 s each on 16 vCPUs (AMD EPYC, Intel Xeon).", "rev-vdW-DF2 single point on a slab, with a search for lower electronic states, 3 runs (64 to 69 atoms): 61 to 393 s each on 16 vCPUs (AMD EPYC, Intel Xeon).", "r²SCAN+rVV10 single point on a slab, with a search for lower electronic states, 2 runs (64 to 69 atoms): 156 to 218 s each on 16 vCPUs (AMD EPYC).", "optB88-vdW single point on a slab, with a search for lower electronic states, 2 runs (64 to 69 atoms): 51 to 119 s each on 16 vCPUs (AMD EPYC, Intel Xeon).", "RPBE single point on a slab, with a search for lower electronic states, 2 runs (64 to 69 atoms): 42 to 46 s each on 16 vCPUs (AMD EPYC).", "rev-vdW-DF2 force constants of an adsorbate by finite differences in the DFT code (69 atoms): 560 s on 16 vCPUs (Intel Xeon)."]}